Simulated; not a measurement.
{"film": "amorphous InGaZnO₄ (cooled at 270 K/ps)", "defect": "one added H", "method": "Plane-wave PAW DFT in VASP 6.6.1, with the potentials In_d, Ga_d_GW, Zn, O and H, at 450 eV, in a periodic amorphous cell of about 72 metal atoms, made self-consistent at the one k-point (¼, ¼, ¼). Each run begins with a rough one in PBEsol, which in a charged cell gives a BRMIX warning, as it starts from neutral atoms. Every run is a single point at a structure that r²SCAN relaxed in our DFT code, in a cell that a learned potential had quenched. A defect's structure is a minimum from a search about one site. It needn't be the lowest there, nor its charge the stable one. The cell has one defect for about 100 O, and a uniform background cancels any charge. Its O are matched to the perfect film's by the least movement, which also names any vacant site, and a distance from the defect is from the nearest of that site and its H. r²SCAN and LAK are meta-GGAs, and HSE06 is a screened hybrid. A quadrupole coupling, as NMR sees it, is C_Q = eQV_zz/h, where V_zz is the largest principal value in size of the electric field gradient at the nucleus, with the atoms at rest and no spin. η is that tensor's asymmetry, from 0 to 1, and near 1 the sign of C_Q means little. Q is 2.85783 for ²H, −25.58 for ¹⁷O, 772 for ¹¹⁵In, 107 for ⁷¹Ga and 122 for ⁶⁷Zn, in mb (Pyykkö, Mol. Phys. 116, 1328, 2018), the last good to 8%. The cores are frozen, so their polarisation is left out. The atoms described are any H, any hydroxyl's O, the nearest metal to any H on metal and, where electrons are trapped, the nearby metal or pair of metals whose spheres gain most s electrons in r²SCAN. Beside an H, those must also match the metals that hold the electrons in our DFT code. If that leaves no O or no metal, the most changed one is added, which is that within 4 Å whose 1s level the defect moves most, up or down. In, Ga and Zn count as bonded to O within 2.65, 2.35 and 2.5 Å, and to H within 2.45, 2.2 and 2.25, and H to O within 1.3.", "film's_making": "The film is modelled by 8 cubic, periodic and stoichiometric cells of 168 atoms, with no surface and no hydrogen of their own. A learned potential cooled each from a melt, at 270 K/ps from 1,900 to 700 K, at no pressure. r²SCAN relaxed the cells to zero pressure, though a cube keeps a shear stress of about 1 GPa, and aged them: it put a vacancy (neutral, and +2) or a proton at each O, or a hydride beside each metal atom, relaxed, undid that and relaxed again, and kept any form that was over 0.04 eV lower with no O–O or metal–metal bond. A wider search can still find lower ones. A sputtered or ALD film isn't made so, and its structure may differ.", "known_errors": "Against PySCF's r²SCAN with all electrons in 11 small molecules, the gradients at In, Ga and Zn were on average 10 to 12% too small with the usual potentials, and 2 to 4% with semicore ones, which free the next s and p shells. With either they were about 4% too small at O, and 3% too large at H. In four cells of amorphous InGaZnO₄, semicore potentials raised In's by 10%, Ga's by 9% and Zn's by 4%. No value here is corrected for that. In five defects' cells with the usual potentials, a cutoff of 600 eV or four k-points moved an element's in r²SCAN by under 1% on average. No larger cell was tried, and no second code has repeated a film.", "lab_check": "Against seven measured couplings of Zn, Ga and O in crystalline oxides and hydroxides, r²SCAN's median miss was 20%, which misses our bar of 15%, LAK's 20% and HSE06's 18%. r²SCAN's were 20 to 26% too small at three Ga, 43% at the one Zn, and up to 17% too large at three O. With semicore potentials, which we tried afterwards, its median miss was 18%. We found none at In or H, or in a film.", "series": "Quadrupole couplings: added H atoms in amorphous InGaZnO₄ (cooled at 270 K/ps)", "cell": {"name": "cell 4, site 84", "atoms_with_no_defect": "In24 Ga24 Zn24 O96", "side_Å": 12.87, "film's_density_g/cm³": 5.75}, "charge": "−1", "hydrogen_is": "a hydroxyl", "atoms_within_4_Å_of_the_defect_or_described_below,_by_their_numbers_in_this_cell,_xyz_in_Å": "H 168: 0.00 0.00 0.00; O 78: -0.86 0.52 0.14; O 128: 1.29 -1.00 -0.09; Ga 40: -0.84 1.44 1.82; Zn 59: -2.19 -1.34 0.17; Ga 34: -1.14 1.59 -1.67; O 84: 0.50 0.85 -2.45; O 83: -1.11 -2.04 -1.36; In 14: 1.64 -0.86 2.00; Ga 43: 0.65 -2.58 -0.91; O 132: 0.73 1.07 2.67; O 153: -0.29 -1.53 2.61; In 20: 2.72 -0.27 -1.47; O 117: 2.53 1.69 -0.66; O 90: -0.07 3.12 -1.44; Ga 37: 1.50 2.41 -2.05; O 120: -2.67 2.31 -0.75; O 125: 0.62 -3.58 0.64; O 147: -3.48 -0.57 -1.18; O 113: -1.12 3.24 1.70; O 139: -3.35 -1.03 1.65; In 19: -2.37 -1.04 -2.97; O 161: -2.31 1.24 2.97; O 156: -2.14 1.11 -3.17", "about_this_form": ["In r²SCAN this form's highest filled level lies over the conduction edge or within 0.3 eV of it, so in a larger cell the band may take its electrons.", "Its H is bonded as at charge +1, and metals nearby trap the two further electrons. Except in Ga-rich films with no In, such forms nearly always lie over their site's form at +1 in HSE06, even with the Fermi level at the conduction edge.", "The film doesn't go back once this defect is undone, so its changes include a lasting rearrangement."], "nuclei": [{"nucleus": "²H of atom 168", "is": "a hydroxyl's H", "neighbours_(and_how_many_O_each_metal_has)": "nearest O at 1.014 and 1.64 Å; its O has Ga at 1.92 Å (4 O), Ga at 2.12 Å (5 O), Zn at 2.28 Å (5 O)", "C_Q_MHz": {"r²SCAN": 0.164, "LAK": 0.161, "HSE06": 0.164}, "η": {"r²SCAN": 0.08, "LAK": 0.09, "HSE06": 0.08}}, {"nucleus": "¹⁷O of atom 78", "is": "a hydroxyl's O", "neighbours_(and_how_many_O_each_metal_has)": "Ga at 1.92 Å (4 O), Ga at 2.12 Å (5 O), Zn at 2.28 Å (5 O); H at 1.014 Å", "from_the_defect_Å": 1.01, "in_the_perfect_film": "Ga at 1.83 Å (4 O), Ga at 1.93 Å (5 O), Zn at 1.95 Å (4 O)", "moved_from_there_Å": 0.17, "in_the_perfect_film_in_r²SCAN": {"C_Q_MHz": 5.73, "η": 0.73}, "C_Q_MHz": {"r²SCAN": 3.95, "LAK": 3.96, "HSE06": 4.03}, "η": {"r²SCAN": 0.87, "LAK": 0.95, "HSE06": 0.86}}, {"nucleus": "¹¹⁵In of atom 20", "is": "a metal with a share of the trapped electrons", "neighbours": "O at 2.12, 2.14 and 2.18 Å; nearest metal In at 2.90 Å", "from_the_defect_Å": 3.11, "in_the_perfect_film": "O at 2.02, 2.12, 2.12, 2.14 and 2.23 Å; nearest metal Ga at 2.94 Å", "moved_from_there_Å": 0.52, "s_electrons_gained_in_r²SCAN": 0.2, "in_the_perfect_film_in_r²SCAN": {"C_Q_MHz": -197, "η": 0.97}, "C_Q_MHz": {"r²SCAN": -271, "LAK": -293, "HSE06": -293}, "η": {"r²SCAN": 0.16, "LAK": 0.13, "HSE06": 0.16}}], "other_atoms_within_4_Å": {"columns": "the atom (and its neighbours), its distance from the defect in Å, C_Q in MHz in the perfect film in r²SCAN, the same here in r²SCAN, LAK and HSE06, and η here in r²SCAN", "rows": ["O 128 (In2Ga) 1.64 4.90 -3.45 -3.30 -3.60 0.72", "Ga 40 (4 O) 2.47 13.8 -12.8 -12.8 -13.3 0.33", "Zn 59 (5 O, was 4 O) 2.57 27.0 -29.0 -29.6 -30.1 0.75", "Ga 34 (5 O) 2.57 9.4 27.8 28.0 28.7 0.18", "O 84 (Ga2Zn, was InGa2Zn) 2.64 -1.45 3.21 3.06 3.39 0.54", "O 83 (InGa2Zn) 2.69 -2.07 -2.26 -2.10 -2.40 0.29", "In 14 (5 O) 2.72 -186 -180 -176 -187 0.59", "Ga 43 (4 O, was 5 O) 2.81 15.9 -15.3 -15.5 -16.2 0.51", "O 132 (In3Ga) 2.97 3.16 -3.25 -3.07 -3.39 0.87", "O 153 (In2Zn2) 3.03 -2.61 -2.34 -2.18 -2.51 0.40", "O 117 (InGa2) 3.11 5.08 4.56 4.22 4.80 0.62", "O 90 (InGa2) 3.44 4.48 4.58 4.16 4.82 0.55", "Ga 37 (4 O) 3.51 26.7 18.3 18.3 -18.6 0.99", "O 120 (Ga3, was InGa3) 3.61 2.34 3.27 3.12 3.36 0.03", "O 125 (InGaZn) 3.69 -4.16 -4.25 -4.02 -4.42 0.86", "O 147 (InGaZn2) 3.72 -4.68 -3.92 -3.82 -4.01 0.34", "O 113 (In2GaZn) 3.82 -1.79 -2.41 -2.20 -2.57 0.51", "O 139 (In2Zn, was In3Zn) 3.87 2.63 4.33 4.03 4.49 0.65", "In 19 (6 O) 3.95 153 184 181 195 0.20", "O 161 (In2Ga2) 3.96 5.21 5.38 5.14 5.54 0.66", "O 156 (InGa2) 3.98 5.29 -5.00 -4.78 5.19 1.00"]}, "run_times": ["r²SCAN ground state, with core levels and field gradients, in VASP, 2 runs (168 to 169 atoms): 773 to 952 s each on 16 vCPUs (AMD EPYC, Intel Xeon).", "LAK ground state, with core levels and field gradients, in VASP (169 atoms): 550 s on 16 vCPUs (AMD EPYC).", "HSE06 ground state, with core levels and field gradients, in VASP (169 atoms): 4,164 s on 16 vCPUs (Intel Xeon)."]}